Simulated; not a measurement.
{"formula": "CuInSnS4", "space_group": "Imma", "property": "Seebeck coefficient against doping and temperature", "of": {"carriers": "electrons"}, "method": {"name": "Boltzmann equation at a constant relaxation time, on r²SCAN's bands with spin–orbit coupling", "program": "The DFT code and BoltzTraP2 26.3.1", "known_error": "In our tests on 18 doped crystals with gaps under 1 eV in r²SCAN, it missed 76 measured coefficients by 24 μV/K in the median, and nine in ten by under 100."}, "notes": ["BoltzTraP2 interpolated the bands from 410 k-points that symmetry leaves distinct, and misses further points near the edges by about 2 meV.", "Each mass is that of one parabolic band with as many electrons and the same conductivity or Seebeck coefficient. Those are of the electrons alone, and count the undoped crystal's own among them.", "The values without an axis are for grains of all orientations side by side.", "While one sign of carrier conducts, the coefficient depends on how the relaxation time changes with energy, and not on its length. The second set of values has scattering in proportion to the density of states, which in doped crystals missed measurements by more, nearly always falling short, and sometimes had the wrong sign.", "The highest power factor is sought among the dopings of 10¹⁷ to 10²¹ per cm³ that give the coefficient the carriers' own sign, and leave the Fermi level within 0.5 eV of the gap.", "Doping only moves the Fermi level in the static crystal's bands, which is crude at 10²¹ per cm³. Phonon drag and polarons are left out, and whether the crystal can be so doped or so heated isn't calculated.", "The remaining notes are on the crystal's structure and ground state.", "r²SCAN puts Cu's and Ag's filled d levels too high, so such a compound's gap is typically 0.6 to 1.1 eV too narrow, and can close."], "caution": "Some of these results are doubtful; see the notes after them.", "structure": {"cell": {"a": 7.462, "b": 7.426, "c": 10.51}, "sites": [["Cu", "4e", 0, 0.25, 0.6164], ["In", "4a", 0, 0, 0], ["Sn", "4c", 0.25, 0.25, 0.25], ["S", "8h", 0, 0.0054, 0.2512], ["S", "8i", 0.2446, 0.25, 0.0065]], "relaxed_in": "r²SCAN", "starting_structure": "a calculated one from the Materials Project"}, "values": {"net_doping_per_cm3": [1e+18, 1e+19, 1e+20, 1e+21], "seebeck_coefficient_microvolt_per_K": {"300 K": [-419, -252, -119, -27], "600 K": [-535, -367, -187, -53], "900 K": [-283, -369, -232, -77]}, "seebeck_coefficient_with_scattering_by_density_of_states_microvolt_per_K": {"300 K": [-266, -97, -74, -12], "600 K": [-425, -243, -121, -25], "900 K": [-376, -314, -165, -38]}, "seebeck_coefficient_by_axis_microvolt_per_K": {"a": {"300 K": [-431, -269, -129, -28], "600 K": [-545, -381, -197, -56], "900 K": [-262, -373, -241, -81]}, "b": {"300 K": [-398, -232, -115, -27], "600 K": [-523, -357, -183, -52], "900 K": [-274, -363, -229, -76]}, "c": {"300 K": [-434, -262, -116, -25], "600 K": [-539, -365, -182, -49], "900 K": [-309, -372, -226, -73]}}, "conductivity_over_relaxation_time_1e18_per_ohm_m_s": {"300 K": [0.061, 0.55, 4.7, 43], "600 K": [0.053, 0.49, 4.7, 43], "900 K": [0.28, 0.57, 4.6, 42]}, "conductivity_over_relaxation_time_by_axis_1e18_per_ohm_m_s": {"a": {"300 K": [0.045, 0.41, 4.0, 43], "600 K": [0.044, 0.41, 4.2, 42], "900 K": [0.26, 0.51, 4.2, 41]}, "b": {"300 K": [0.074, 0.63, 4.8, 43], "600 K": [0.056, 0.51, 4.7, 42], "900 K": [0.28, 0.57, 4.6, 41]}, "c": {"300 K": [0.065, 0.61, 5.4, 44], "600 K": [0.058, 0.55, 5.2, 44], "900 K": [0.3, 0.62, 5.0, 42]}}, "undoped_seebeck_coefficient_microvolt_per_K": {"600 K": -307, "900 K": -252}, "undoped_seebeck_coefficient_with_scattering_by_density_of_states_microvolt_per_K": {"600 K": -544, "900 K": -383}, "undoped_seebeck_coefficient_by_axis_microvolt_per_K": {"a": {"600 K": -256, "900 K": -226}, "b": {"600 K": -287, "900 K": -243}, "c": {"600 K": -369, "900 K": -283}}, "undoped_conductivity_over_relaxation_time_1e18_per_ohm_m_s": {"600 K": 0.015, "900 K": 0.26}, "undoped_conductivity_over_relaxation_time_by_axis_1e18_per_ohm_m_s": {"a": {"600 K": 0.013, "900 K": 0.24}, "b": {"600 K": 0.016, "900 K": 0.27}, "c": {"600 K": 0.015, "900 K": 0.27}}, "undoped_carriers_of_each_sign_per_cm3": {"600 K": 2.2e+17, "900 K": 4.4e+18}, "fermi_level_above_the_conduction_band_bottom_eV": {"300 K": [-0.05, 0.02, 0.11, 0.42], "600 K": [-0.18, -0.06, 0.09, 0.41], "900 K": [-0.21, -0.14, 0.04, 0.4]}, "conductivity_mass_in_electron_masses": {"300 K": [0.46, 0.51, 0.59, 0.65], "600 K": [0.57, 0.57, 0.6, 0.66], "900 K": [0.6, 0.6, 0.61, 0.68]}, "seebeck_mass_in_electron_masses": {"300 K": [0.56, 0.69, 0.96, 0.88], "600 K": [0.85, 0.87, 0.92, 0.89], "900 K": [0.89, 0.9, 0.91, 0.89]}, "highest_power_factor_over_relaxation_time_1e10_W_per_m_K2_s": {"300 K": 6.8, "600 K": 18, "900 K": 30}, "doping_at_that_power_factor_per_cm3": {"300 K": 9e+19, "600 K": 2e+20, "900 K": 3e+20}, "seebeck_coefficient_at_that_power_factor_microvolt_per_K": {"300 K": -124, "600 K": -142, "900 K": -145}, "gap_of_these_bands_eV": 0.69}, "ground_state": {"method": "r²SCAN", "program": "dft", "energy_above_hull_meV_per_atom": 0, "magnetic_order": "none"}, "notes_on_the_results": {"notes": ["The undoped crystal's own electrons and holes change the coefficient by 10 μV/K or more up to 10¹⁸ per cm³ at 600 K and up to 10¹⁹ at 900 K, and the second set's often at heavier doping and lower temperature too. Those values hang on the gap, and on giving electrons and holes the same relaxation time. r²SCAN usually makes a gap too narrow. HSE06 gives these bands a gap of 1.32 eV.", "The bands have a gap of 0.69 eV, against a gap of 0.70 eV without spin–orbit coupling.", "Within 0.3 eV of their bottom, the conduction bands have minima at Γ (one valley).", "The undoped values hang on the gap, and the coefficient above all on the assumption that electrons and holes have the same relaxation time. At 300 K the gap is too wide for the sums to give them."]}, "run_times": {"this_property": ["r²SCAN+SOC single point with band energies, 4 runs (14 atoms, 72 k-points): from 11 s (bands at 4 k-points) to 2.4 min (bands at 255 k-points) on 16 vCPUs, summing to 3.5 min.", "BoltzTraP2, band interpolation and Boltzmann transport (14 atoms, 15 bands, 410 irreducible k-points): 15 s on 4 vCPUs (AMD EPYC).", "BoltzTraP2, band interpolation and search for valleys (14 atoms, 15 bands, 410 irreducible k-points): 12 s on 4 vCPUs (AMD EPYC).", "Together these used 58 vCPU-minutes."]}}